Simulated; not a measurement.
{"material": "amorphous SiO₂/largely crystalline HfO₂ with an oxide layer of 75% Sc and 25% In", "family": "dipole layers between amorphous silica and largely crystalline hafnia", "design": {"dopant": "Sc", "codopant": "In", "share": 25}, "added_cations_1e14_per_cm2": {"In": 1.81, "Sc": 5.44}, "method": "Learned potentials made this structure. NEP89 quenched the two films, and PET-MAD relaxed them, and then, with every mass set to 25 u, melted the middle of the stack at 5000 K, held it at 3200 K for 4.5 ps, cooled it to 1400 K in 9 ps and then to 100 K, and relaxed it. r²SCAN at 500 eV (PAW, Γ point, dipole correction) then relaxed it for up to 12 steps, towards 0.12 eV/Å. Atoms tagged 0 stayed where the potentials put them, and those tagged 2 moved as one body. The undoped stacks' and crystalline oxides' values were calculated beforehand in the DFT code, with the same PAW files. A threshold shift is the vacuum step of a blank, which is the same stack with a layer of HfO₂, less this stack's.", "check_against_measurements": "This method missed its check: for six elements, differences between mean shifts were 0.32 V off, where 0.25 was allowed and predicting no change gives 0.44. That supports a large change's direction, and not its size. The other quantities are unchecked. No measured shift was compared for In. Measured with Sc alone, in other stacks: −0.05 V for a whole film of its oxide, with fixed charge taken out (Adachi et al., ECS Transactions 11(4), 157, 2007).", "limits": "There is no silicon channel, gate metal or fixed charge, and the layer was put at the interface by hand. The potentials have no explicit long-range electrostatics. PET-MAD's energies favour large dipoles more than r²SCAN's do, so it probably exaggerates differences between layers. The slab's free faces can set its gap. The melt's height is fixed by an assumed volume for each oxide, which the added thickness mostly repeats.", "note": "This is one small glass. Its step scatters from glass to glass by 0.6 to 1.2 V, depending on the layer, so only the mean of many is a prediction. A state's shares are as the DFT code divides it among the atoms, and another division would give other shares.", "zero_of_the_shifts": "The blank only adds HfO₂ to HfO₂, which should shift nothing, yet its vacuum step lies 0.26 ± 0.05 V from that of the stack with no layer, for an unknown cause. So the zero of these shifts is unsure by about that much, and those from the blank were mostly more negative than the measured ones. This layer's mean shift is negative from the blank and positive from the stack with no layer, so the calculation doesn't show which way it moves a threshold.", "threshold_shift_of_all_cells_V": {"mean": -0.006, "standard_error": 0.071, "cells": 124, "mean_from_the_stack_with_no_layer": 0.261}, "r2SCAN": {"vacuum_step_hafnia_less_silica_eV": -2.045, "slab_gap_eV": 3.94, "highest_filled_state_shares": {"O": 0.95, "Si": 0.03, "Hf": 0.0, "Sc": 0.0, "In": 0.01}, "lowest_empty_state_shares": {"O": 0.47, "Si": 0.01, "Hf": 0.35, "Sc": 0.04, "In": 0.13}, "threshold_shift_V": 0.15, "largest_force_left_eV_per_angstrom": 0.184, "dopants": {"In": {"effective_coordination_number": 5.22, "oxygen_bond_angstrom": 2.162, "share_of_its_oxygens_on_Si": 0.64, "share_of_its_oxygens_on_Hf": 0.36}, "Sc": {"effective_coordination_number": 4.66, "oxygen_bond_angstrom": 2.059, "share_of_its_oxygens_on_Si": 0.65, "share_of_its_oxygens_on_Hf": 0.52}}, "Si_O_Si_bridges": 37, "oxygens_on_one_Si": 22, "O_O_bonds": 0}, "structure_from_the_learned_potentials": {"cell_angstrom": [10.5, 10.5, 29.0], "elements": "O O O O Si Si O Si Si Si Si O O Si O O O O Si O O O Si O O O Si Si O Si Si Si Si O O O O Si O O O Si O Si O O O O Si O O O O O O Si Si O Si O O O O O Si O O O O Si O O Hf O O O O O O O O O O O O O O Hf O Hf O Hf O O Hf O O O O O Hf Hf O Hf O O O O O Hf O Hf Hf Hf O Hf O Hf O Hf O O O O O O Hf Hf Hf O Hf O O O Hf Hf Hf O O O O Hf Hf O O Sc O O Sc O In Sc O O O Sc O O O In O Sc O Sc", "tags": "11100110101111110100100100100100010101110111101110000011010011101010010111211112112221122211221212112121222222211222121212121112221211212112111211111111111111111111", "positions_angstrom": [[1.416, 2.687, 9.968], [1.846, 6.114, 13.403], [2.703, 5.817, 15.961], [1.158, 9.436, 7.433], [10.282, 9.322, 8.239], [2.651, 6.692, 14.644], [5.505, 0.855, 17.553], [3.871, 9.848, 6.747], [6.193, 4.187, 15.194], [7.702, 5.45, 6.698], [3.818, 0.216, 9.603], [4.81, 6.581, 11.49], [1.203, 4.773, 11.439], [0.695, 5.074, 12.936], [5.891, 8.696, 12.603], [8.337, 2.838, 12.647], [6.388, 6.367, 6.499], [10.217, 4.617, 9.388], [8.786, 3.986, 9.092], [4.925, 8.612, 6.577], [7.956, 3.436, 10.34], [4.45, 1.598, 9.068], [5.206, 7.167, 7.26], [4.681, 0.326, 13.325], [5.641, 7.363, 8.825], [8.546, 9.056, 5.659], [5.401, 7.139, 12.895], [4.771, 2.083, 7.555], [7.656, 3.997, 5.964], [1.208, 4.284, 9.899], [1.164, 9.407, 5.821], [3.706, 4.853, 8.155], [9.131, 0.048, 6.062], [4.827, 4.966, 9.364], [3.899, 6.18, 7.22], [5.455, 5.2, 16.146], [9.299, 10.493, 7.692], [7.592, 2.162, 11.322], [3.252, 8.939, 12.38], [6.802, 6.622, 13.544], [9.624, 7.906, 7.778], [9.6, 10.376, 11.164], [1.848, 8.057, 15.078], [7.209, 9.69, 18.937], [4.903, 10.091, 10.623], [0.422, 7.996, 5.413], [2.428, 0.377, 10.366], [7.089, 5.903, 10.714], [5.652, 6.213, 10.067], [3.931, 3.467, 7.324], [6.352, 2.299, 7.423], [4.395, 0.877, 6.512], [0.125, 0.099, 5.356], [2.744, 9.601, 5.562], [10.31, 5.288, 15.964], [1.679, 1.575, 11.142], [9.46, 7.758, 6.143], [9.047, 9.496, 12.392], [7.792, 2.586, 6.77], [8.871, 6.288, 5.923], [5.547, 3.918, 13.728], [1.11, 0.061, 15.134], [4.251, 7.059, 14.165], [8.246, 1.367, 5.78], [4.655, 9.686, 12.153], [8.867, 2.793, 7.981], [2.639, 2.137, 12.299], [2.251, 5.004, 8.854], [7.91, 5.144, 8.304], [0.303, 3.797, 15.576], [3.472, 9.816, 8.335], [10.205, 9.542, 9.861], [2.457, 1.312, 15.984], [6.138, 9.028, 15.355], [1.573, 9.567, 23.642], [10.444, 10.474, 17.555], [3.332, 6.372, 19.91], [7.924, 0.493, 18.228], [3.522, 4.416, 18.131], [6.816, 6.069, 23.644], [4.154, 7.488, 17.658], [4.035, 2.037, 15.049], [1.888, 7.816, 21.825], [9.631, 9.572, 23.592], [9.627, 6.076, 23.599], [0.329, 2.426, 19.307], [0.906, 4.918, 18.761], [5.668, 0.819, 23.213], [4.418, 4.326, 21.632], [8.26, 6.072, 22.122], [6.628, 8.341, 18.23], [4.757, 7.997, 19.52], [4.418, 0.819, 21.627], [7.144, 4.321, 21.829], [7.744, 6.488, 18.262], [7.142, 0.82, 21.828], [7.479, 6.654, 16.345], [4.374, 6.079, 23.59], [8.058, 4.341, 18.178], [9.699, 2.644, 15.823], [5.672, 4.32, 23.216], [4.316, 0.853, 19.368], [7.142, 7.821, 21.831], [2.528, 6.233, 17.907], [1.891, 0.819, 21.825], [9.67, 0.82, 21.638], [9.63, 2.57, 23.593], [6.817, 9.571, 23.644], [1.888, 4.323, 21.819], [3.006, 9.568, 22.108], [4.375, 9.572, 23.582], [9.866, 0.636, 19.362], [0.249, 8.936, 16.388], [0.425, 0.818, 23.22], [9.669, 4.323, 21.64], [5.668, 7.82, 23.217], [2.815, 1.281, 17.926], [0.426, 4.319, 23.22], [1.564, 3.168, 16.46], [0.423, 7.818, 23.223], [3.432, 9.557, 19.88], [1.572, 6.065, 23.643], [6.093, 6.237, 19.48], [1.573, 2.572, 23.636], [5.887, 9.962, 19.827], [0.53, 9.698, 20.034], [7.077, 2.378, 18.089], [3.008, 6.07, 22.111], [8.258, 9.571, 22.121], [4.375, 2.571, 23.581], [9.622, 4.15, 19.511], [6.816, 2.57, 23.64], [7.367, 0.596, 14.509], [5.672, 2.671, 19.369], [8.26, 2.57, 22.119], [10.345, 7.963, 19.57], [3.007, 2.572, 22.106], [3.171, 2.491, 20.066], [8.419, 2.452, 19.886], [9.67, 7.817, 21.638], [9.012, 6.128, 19.916], [2.049, 3.137, 18.523], [5.484, 0.455, 15.524], [4.417, 7.819, 21.629], [3.628, 10.111, 15.738], [4.508, 2.365, 12.94], [8.473, 9.387, 19.962], [7.775, 4.482, 14.704], [2.586, 9.616, 14.086], [0.3, 0.894, 11.679], [7.686, 4.927, 12.421], [8.25, 2.375, 14.598], [6.608, 2.737, 16.028], [0.757, 3.81, 13.989], [6.033, 2.102, 11.63], [8.89, 6.264, 14.998], [8.34, 0.855, 10.743], [1.224, 7.785, 17.992], [9.309, 8.354, 15.105], [4.89, 4.589, 19.632], [9.67, 5.68, 13.03], [7.796, 9.22, 13.917], [9.25, 7.886, 17.925], [5.535, 7.254, 16.087]]}, "structure_after_r2SCAN": {"cell_angstrom": [10.5, 10.5, 29.0], "elements": "O O O O Si Si O Si Si Si Si O O Si O O O O Si O O O Si O O O Si Si O Si Si Si Si O O O O Si O O O Si O Si O O O O Si O O O O O O Si Si O Si O O O O O Si O O O O Si O O Hf O O O O O O O O O O O O O O Hf O Hf O Hf O O Hf O O O O O Hf Hf O Hf O O O O O Hf O Hf Hf Hf O Hf O Hf O Hf O O O O O O Hf Hf Hf O Hf O O O Hf Hf Hf O O O O Hf Hf O O Sc O O Sc O In Sc O O O Sc O O O In O Sc O Sc", "tags": "11100110101111110100100100100100010101110111101110000011010011101010010111211112112221122211221212112121222222211222121212121112221211212112111211111111111111111111", "positions_angstrom": [[1.544, 2.65, 9.93], [2.042, 5.843, 13.548], [3.153, 6.162, 15.97], [1.158, 9.436, 7.433], [10.282, 9.322, 8.239], [2.876, 6.777, 14.538], [5.989, 0.67, 17.411], [3.871, 9.848, 6.747], [6.576, 4.198, 15.033], [7.702, 5.45, 6.698], [3.895, 0.191, 9.589], [4.894, 6.57, 11.435], [1.332, 4.677, 11.458], [0.801, 4.997, 12.935], [6.133, 8.698, 12.426], [8.49, 2.826, 12.565], [6.388, 6.367, 6.499], [10.231, 4.543, 9.469], [8.786, 3.986, 9.092], [4.925, 8.612, 6.577], [7.905, 3.462, 10.318], [4.45, 1.598, 9.068], [5.206, 7.167, 7.26], [4.831, 0.285, 13.214], [5.641, 7.363, 8.825], [8.546, 9.056, 5.659], [5.583, 7.179, 12.764], [4.771, 2.083, 7.555], [7.656, 3.997, 5.964], [1.256, 4.236, 9.899], [1.164, 9.407, 5.821], [3.706, 4.853, 8.155], [9.131, 0.048, 6.062], [4.863, 4.953, 9.337], [3.899, 6.18, 7.22], [5.861, 5.235, 15.963], [9.299, 10.493, 7.692], [7.685, 2.144, 11.281], [3.497, 8.899, 12.242], [6.936, 6.639, 13.507], [9.624, 7.906, 7.778], [9.731, 10.434, 11.099], [2.041, 8.164, 14.78], [7.95, 10.225, 18.78], [5.092, 10.068, 10.476], [0.422, 7.996, 5.413], [2.577, 0.34, 10.472], [7.159, 5.936, 10.681], [5.71, 6.197, 10.02], [3.931, 3.467, 7.324], [6.352, 2.299, 7.423], [4.395, 0.877, 6.512], [0.125, 0.099, 5.356], [2.744, 9.601, 5.562], [10.646, 5.492, 15.868], [1.814, 1.586, 11.147], [9.46, 7.758, 6.143], [9.176, 9.544, 12.303], [7.792, 2.586, 6.77], [8.871, 6.288, 5.923], [5.907, 3.905, 13.582], [1.363, 0.207, 14.819], [4.44, 7.117, 14.003], [8.246, 1.367, 5.78], [4.886, 9.671, 12.006], [8.867, 2.793, 7.981], [2.76, 2.17, 12.311], [2.251, 5.004, 8.854], [7.91, 5.144, 8.304], [0.502, 3.937, 15.651], [3.472, 9.816, 8.335], [10.318, 9.558, 9.844], [2.643, 1.309, 16.021], [6.373, 9.082, 15.143], [2.454, 10.071, 23.44], [11.372, 10.912, 17.284], [4.092, 6.876, 19.779], [8.675, 0.972, 17.986], [4.239, 4.899, 17.984], [7.696, 6.572, 23.442], [4.895, 7.838, 17.492], [4.267, 2.043, 14.992], [2.768, 8.32, 21.623], [10.512, 10.076, 23.39], [10.508, 6.58, 23.397], [1.181, 2.904, 19.221], [1.672, 5.353, 18.575], [6.549, 1.323, 23.011], [5.299, 4.83, 21.43], [9.141, 6.576, 21.921], [7.41, 8.809, 18.186], [5.554, 8.46, 19.319], [5.299, 1.323, 21.425], [8.024, 4.825, 21.627], [8.41, 6.968, 18.096], [8.023, 1.324, 21.626], [7.856, 6.859, 16.241], [5.255, 6.583, 23.388], [8.848, 4.85, 18.044], [9.799, 2.939, 16.194], [6.553, 4.824, 23.014], [5.103, 1.262, 19.158], [8.023, 8.325, 21.629], [3.217, 6.707, 17.88], [2.772, 1.323, 21.623], [10.551, 1.324, 21.436], [10.51, 3.074, 23.392], [7.698, 10.075, 23.443], [2.769, 4.827, 21.617], [3.887, 10.072, 21.907], [5.256, 10.075, 23.38], [10.71, 1.13, 19.131], [0.682, 9.15, 16.13], [1.306, 1.322, 23.018], [10.55, 4.827, 21.438], [6.548, 8.324, 23.015], [3.491, 1.669, 17.804], [1.307, 4.823, 23.018], [1.869, 3.33, 16.34], [1.304, 8.321, 23.021], [4.226, 9.993, 19.713], [2.453, 6.569, 23.441], [6.816, 6.625, 19.31], [2.453, 3.076, 23.434], [6.715, 10.46, 19.779], [1.332, 10.186, 19.798], [8.117, 2.951, 17.741], [3.889, 6.574, 21.909], [9.139, 10.074, 21.919], [5.256, 3.075, 23.379], [10.454, 4.656, 19.354], [7.697, 3.074, 23.438], [7.695, 0.706, 14.48], [6.513, 3.019, 18.86], [9.141, 3.074, 21.917], [11.032, 8.491, 19.353], [3.888, 3.076, 21.905], [4.058, 3.02, 19.841], [9.279, 2.932, 19.668], [10.551, 8.321, 21.437], [9.785, 6.645, 19.724], [2.845, 3.546, 18.278], [5.74, 0.474, 15.479], [5.298, 8.323, 21.427], [3.802, 10.164, 15.688], [4.662, 2.366, 12.938], [9.301, 9.926, 19.74], [8.15, 4.548, 14.563], [2.898, 9.804, 13.868], [0.409, 0.945, 11.661], [7.807, 4.935, 12.351], [8.715, 2.402, 14.489], [7.036, 2.821, 15.901], [0.566, 3.71, 14.003], [6.149, 1.987, 11.623], [9.213, 6.411, 14.836], [8.488, 0.905, 10.64], [1.844, 8.195, 17.786], [9.651, 8.495, 14.957], [5.71, 4.879, 19.387], [9.861, 5.765, 12.912], [8.042, 9.318, 13.872], [9.892, 8.39, 17.678], [5.87, 7.224, 15.785]]}, "run_times": ["melt and quench of 2 cells with the learned potential PET-MAD, 64 runs (164 atoms): 2,433 to 5,319 s each on 4 vCPUs (AMD EPYC, Intel Xeon).", "r²SCAN relaxation, 126 runs (164 atoms): 102 to 1,076 s each on 16 vCPUs (AMD EPYC, Intel Xeon).", "HSE06 single point, 4 runs (164 atoms): 652 to 1,494 s each on 16 vCPUs (AMD EPYC, Intel Xeon)."]}